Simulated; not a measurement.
{"film": "hydrogenated amorphous silicon carbonitride (SiCN:H) with 39% H", "guest": "Rb", "method": "Plane-wave PAW DFT in our DFT code, at Γ, in fixed periodic cells with one added atom of the guest. Many starts were proposed by a learned potential, and r²SCAN found every structure here, with a cutoff of 330 eV, coarse grids and a held total spin. Energies are single points at those structures, with a free spin and the program's search for lower electronic states, in r²SCAN, r²SCAN+rVV10 and PBEsol at 570 eV, and in HSE06 and DD-PBE0 at 510 eV. (The cutoffs are smooth, and the program's warnings quote their upper ends, 10% higher.) Another method may prefer another site, spin or path than r²SCAN's. DD-PBE0 is PBE0 with 1/ε∞ of exact exchange, here 0.3. A full shell with a wide gap was tested for a magnetic state only in r²SCAN. There is no spin–orbit coupling, and no thermal or zero-point term. A cell's highest filled and lowest empty Kohn–Sham levels are given where they lie at the guest, shifted for its images, which can put them outside the gap.", "cells": "The film is modelled by 5 periodic cells, with no surface, which were chosen from 12 for a low energy and a wide gap. Each was built from chosen groups, with no dangling bond, by Wooten, Winer and Weaire's bond switching on our own rough springs, at a chosen 1.9 g/cm³, so its chemistry is assumed, and a deposited film has more defects. The learned potential PET-MAD-S 1.6 then relaxed each, with or without a brief anneal, and kept whichever of 50 or more local disturbances lowered it, and r²SCAN+rVV10 relaxed it to zero stress. This record uses 4 of them.", "check_against_measurements": "We found no measured energy of solution or charge level to check these against. Ten ions' bonds in silica, two silicate glasses and As₂Se₃ were a mean of 3.7% from those in X-ray absorption, and mostly too long, which missed our mark of 3%. The measured ions have compensating charges nearby, which these lack, and six are in a glass of another composition.", "known_errors": "Cells scatter by a median 0.14 eV, and in 10 trials another seed's first search moved the stablest energy by a mean of 0.15 eV (each about 6% of a typical one), and at worst by 0.65 eV. In cells four times as large, 9 energies at charge +1 moved by a mean of 0.02 eV (about 1%), 16 at +2 by 0.10 eV (2%), and 10 at higher charges by 0.25 eV (5%), and at worst by 0.53 eV. About a tenth of charged sites have a potential that is centred away from the guest, and can be further off. VASP's r²SCAN, at the same structures, differed from 21 energies of solution by a mean of 0.04 eV (1.5%). A search twice as hard found a site over 0.1 eV lower for 16 of 81 charges, and ended that much higher for 3. Real films have rarer and deeper sites, and other defects, than a few small cells do, and their density may differ.", "film_alone": {"atoms_in_a_cell": {"Si": 36, "N": 22, "C": 28, "H": 54}, "density_g_per_cm3": 1.89, "r²SCAN_permittivity_at_Γ_as_a_median_of_three_cells": {"static": 4.92, "optical": 3.31}, "gap_at_Γ_eV": {"r²SCAN": 4.04, "r²SCAN+rVV10": 3.95, "PBEsol": 3.52, "HSE06": 4.76, "DD-PBE0": 5.89}}, "definitions": "An energy of solution is that of moving one atom from its own crystal (bcc Rb, relaxed in each semilocal method on a dense mesh), or from the vacuum, to the lowest site found in a cell. Any electrons go to or from the middle of that method's gap. A real contact sets another Fermi level, and each eV higher adds the charge × 1 eV, so a negative energy needn't mean that the metal dissolves. A charge is the whole cell's, and needn't be the guest's oxidation state. Its images are corrected by Kumagai and Oba's scheme. Charges from 0 to +1 were tried. A learned potential relaxed over 100 starts in a cell, in its voids and its bonds, and at each charge r²SCAN relaxed the lowest few and some others. In cell 4 r²SCAN also started from low sites found there for Ba. The guest replaces no atom, so a slow reaction with the film could end lower. A charge has values only if r²SCAN leaves no loose electron, hole or spin in the film in at least half of the cells, though the film's own bonds may take up or give a pair of electrons. A level under 0 or over the gap lies in a band. Two of the film's atoms count as bonded up to 0.33 Å over their covalent radii's sum, unless both are Si, Ge, B or P and they share two or more N, O or C neighbours. A bond is listed as broken or made only if their distance also changes by over 0.5 Å, and a metal's contacts with metals, Si or Ge aren't listed.", "stablest_charge_at_mid-gap": {"r²SCAN": "+1", "r²SCAN+rVV10": "+1", "PBEsol": "+1", "HSE06": "+1", "DD-PBE0": "+1"}, "its_mean_energy_of_solution_eV": {"from_its_crystal": {"r²SCAN": -0.76, "r²SCAN+rVV10": -1.0, "PBEsol": -0.63}, "from_the_free_atom": {"r²SCAN": -1.5, "r²SCAN+rVV10": -1.82, "PBEsol": -1.46, "HSE06": -1.4, "DD-PBE0": -1.47}}, "references'_moments_μB": {"the_free_atom": 1.0}, "methods_agree_on": {"the_sign_from_its_crystal": true, "the_sign_from_the_free_atom": true}, "by_charge": {"+1": {"mean_from_its_crystal_eV": {"r²SCAN": -0.76, "r²SCAN+rVV10": -1.0, "PBEsol": -0.63}, "mean_from_the_free_atom_eV": {"r²SCAN": -1.5, "r²SCAN+rVV10": -1.82, "PBEsol": -1.46, "HSE06": -1.4, "DD-PBE0": -1.47}, "r²SCAN_lowest_sites": {"cell 1": {"from_its_crystal_eV": -0.55, "charge_correction_in_that_eV": 0.42, "film's_bonds_changed": "none", "neighbours_Å": "H 2.78, H 2.80, H 2.86, H 2.96, N 3.03, H 3.10", "guest's_Bader_charge_e": 0.9, "cell's_moment_μB": 0, "atoms_within_3.6_Å_of_the_guest_xyz": "H -2.66 -0.67 0.45; H 1.45 2.39 0.07; H 1.52 1.13 2.15; H 0.32 -1.84 2.29; N -1.87 2.36 -0.33; H -2.43 1.68 -0.84; H -2.14 -0.74 -2.12; H 0.17 2.26 2.48; H 2.51 -1.72 1.46; H 3.32 -0.58 -0.83; C 1.12 1.88 2.85"}, "cell 2": {"from_its_crystal_eV": -0.73, "charge_correction_in_that_eV": 0.41, "film's_bonds_changed": "none", "neighbours_Å": "H 2.68, H 2.69, H 2.78, H 2.94, H 2.95, H 2.95, H 3.07, N 3.08", "guest's_Bader_charge_e": 0.88, "cell's_moment_μB": 0, "atoms_within_3.6_Å_of_the_guest_xyz": "H -1.50 1.53 -1.60; H -1.46 1.16 1.94; H 2.40 -0.46 1.34; H 2.33 0.50 -1.73; H 2.78 0.94 0.30; H -0.54 0.47 -2.86; H 0.23 -3.02 -0.49; N 1.23 2.78 -0.45; H -2.86 1.15 -0.52; C -2.33 1.96 -1.04; H -2.21 -1.74 1.71; C 3.09 0.38 1.18; H 1.80 -0.92 -2.67; C 2.08 0.13 -2.72; H 2.19 2.57 -0.72; N -0.58 3.14 1.40; H -3.34 -0.79 0.69; H 0.77 -2.89 1.91; H 0.76 0.84 3.39; H 2.18 -2.74 0.82"}, "cell 3": {"from_its_crystal_eV": -0.79, "charge_correction_in_that_eV": 0.41, "film's_bonds_changed": "none", "neighbours_Å": "H 2.69, H 2.80, H 2.84, H 2.90, H 2.99, H 3.09, N 3.27, N 3.27", "guest's_Bader_charge_e": 0.89, "cell's_moment_μB": 0, "atoms_within_3.6_Å_of_the_guest_xyz": "H 0.39 2.35 -1.25; H -2.46 -1.01 -0.89; H 1.25 -0.36 2.52; H 0.31 -2.34 -1.68; H -2.27 -0.05 1.95; H 1.30 2.73 0.24; N 0.38 -0.59 3.00; H 0.18 -2.68 1.53; N 1.85 -0.44 -2.67; N 3.11 -1.03 -0.13; C 0.77 3.15 -0.60; Si 3.15 -0.09 -1.57"}, "cell 4": {"from_its_crystal_eV": -0.95, "charge_correction_in_that_eV": 0.41, "film's_bonds_changed": "none", "neighbours_Å": "H 2.67, H 2.71, H 2.73, H 2.80, N 2.93, H 2.95, H 3.10, N 3.18, N 3.50", "guest's_Bader_charge_e": 0.87, "cell's_moment_μB": 0, "atoms_within_3.6_Å_of_the_guest_xyz": "H -1.12 -1.25 2.07; H 0.63 -1.10 2.39; H 1.17 1.12 -2.19; H 1.13 -0.99 -2.36; N -1.39 1.02 -2.37; H 0.37 2.13 2.01; H -0.81 1.08 2.79; H 1.39 -2.44 -1.37; C -0.29 -1.61 2.67; N -1.66 -2.59 -0.82; C 0.96 -2.06 -2.30; H 2.58 -0.68 1.92; C -0.63 2.11 2.47; H 2.87 1.01 1.41; Si 0.10 1.20 -3.24; N -1.75 3.01 -0.41"}}}}, "charges_with_no_value": {"0": "In r²SCAN an electron lies in the film, away from the guest, in most or all of the cells."}, "doubts": ["Some of these results are doubtful; see the notes after them."], "notes_on_the_results": {"doubts": ["At charge +1 in cell 1, the film ends 0.26 eV lower in r²SCAN once the guest is taken out again, and that gain isn't counted.", "At charge +1 in cell 4, the film ends 0.07 eV lower in r²SCAN once the guest is taken out again, and that gain isn't counted."]}, "run_times": ["the guest's starting places, by geometry alone, 4 runs: 23 to 25 s each on 4 vCPUs (Intel Xeon).", "relaxations with a learned potential, and not DFT, 16 runs (141 atoms): 5 to 37 s each on one shared H100.", "relaxations at each charge, in r²SCAN at the searches' cutoff, in our DFT code, 4 runs (141 atoms): 529 to 2,599 s each on 8 vCPUs (AMD EPYC, Intel Xeon).", "single points in r²SCAN, then r²SCAN+rVV10, then PBEsol, with the search for lower states, in our DFT code, 8 runs (140 to 141 atoms): 51 to 81 s each on 8 vCPUs (AMD EPYC, Intel Xeon).", "single points in HSE06, then DD-PBE0, with the search for lower states, in our DFT code, 4 runs (140 atoms): 12 to 20 s each on one H200.", "relaxations of the film with the guest taken out, in r²SCAN at the searches' cutoff, in our DFT code, 4 runs (140 atoms): 48 to 158 s each on 4 vCPUs (Intel Xeon).", "single points in r²SCAN, with the search for lower states, in our DFT code, 2 runs (140 atoms): 39 s each on 8 vCPUs (AMD EPYC).", "single points in HSE06, then DD-PBE0, with the search for lower states, in our DFT code, 4 runs (141 atoms): 15 to 25 s each on one H100.", "relaxations at each charge, in r²SCAN at the searches' cutoff, in our DFT code (141 atoms): 122 s on 4 vCPUs (AMD EPYC 9755).", "the free atom in r²SCAN, in our DFT code (1 atoms): 24 s on 8 vCPUs (AMD EPYC).", "the free atom in r²SCAN+rVV10, in our DFT code (1 atoms): 31 s on 8 vCPUs (AMD EPYC).", "the free atom in PBEsol, in our DFT code (1 atoms): 10 s on 8 vCPUs (AMD EPYC).", "the free atom in HSE06, in our DFT code (1 atoms): 27 s on 8 vCPUs (AMD EPYC).", "the free atom in DD-PBE0, in our DFT code (1 atoms): 46 s on 8 vCPUs (AMD EPYC).", "the guest's own crystal, relaxed in r²SCAN, in our DFT code (1 atoms): 12 s on 8 vCPUs (AMD EPYC).", "the guest's own crystal, relaxed in r²SCAN+rVV10, in our DFT code (1 atoms): 15 s on 8 vCPUs (AMD EPYC).", "the guest's own crystal, relaxed in PBEsol, in our DFT code (1 atoms): 9 s on 8 vCPUs (AMD EPYC)."]}